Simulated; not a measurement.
{"formula": "RbZnPuTe3", "space_group": "Cmcm", "property": "effective masses", "method": {"name": "r²SCAN+rVV10 without spin–orbit coupling or phonons, as the bare bands' conductivity masses, averaged over each edge's carriers at 300 K", "program": "The DFT code and BoltzTraP2 26.3.1", "known_error": "We have no test on magnets or on bands as narrow as its electrons', whose masses depend strongly on the functional, and whose real carriers often hop as small polarons."}, "notes": ["A carrier's mass is the harmonic mean over directions.", "The distance to the next band is the least at one k-point, among the states within 0.1 eV of the edge.", "A density-of-states mass is that of one band with both spins which would hold as many carriers.", "The moments are held in their order, which a real crystal may have lost at 300 K. Another order, even of nearly the same energy, can halve or double a heavy mass.", "Values are capped at 50 mₑ. A heavier mass is only rough, and the interpolation's noise can make it far too light.", "In reality an actinide's 5f bands are much changed by spin–orbit coupling and by correlation, which are left out, so the figures for any edge that is made of them are only a rough guide.", "Coordinates of k are in the reciprocal axes of the conventional cell.", "The remaining notes are on the crystal's structure and ground state.", "A partly filled 5f shell has several states in r²SCAN, and a calculation can end in one that is up to 0.1 eV per atom above the lowest, with another gap and another ranking of the magnetic orders.", "r²SCAN+rVV10 can choose the wrong magnetic order, or give one to a crystal that really has none."], "caution": "Some of these results are doubtful; see the notes after them.", "values": {"electron_mass_mₑ": 4.3, "electron_masses_by_direction_mₑ": {"along c": 1.9, "along a": 6.6, "along b": "over 50"}, "electron_density_of_states_mass_mₑ": 4.8, "effective_density_of_conduction_states_at_300_K_per_cm3": 2.7e+20, "conduction_bottom_at": "zone-boundary point k = (0.5, 0.5, 0)", "distance_to_the_next_conduction_band_of_its_spin_eV": 0.02, "distance_to_the_conduction_bottom_of_the_other_spin_eV": 1.08, "hole_mass_mₑ": 0.49, "hole_masses_by_direction_mₑ": {"along c": 0.22, "along a": 1.0, "along b": 2.1}, "hole_density_of_states_mass_mₑ": 0.44, "effective_density_of_valence_states_at_300_K_per_cm3": 7.2e+18, "valence_top_at": "Γ", "distance_to_the_next_valence_band_of_its_spin_eV": 0.16, "distance_to_the_valence_top_of_the_other_spin_eV": 0.67}, "structure": {"cell": {"a": 4.44, "b": 15.887, "c": 11.847}, "sites": [["Rb", "4c", 0, 0.2541, 0.25], ["Zn", "4c", 0, 0.54, 0.25], ["Pu", "4a", 0, 0, 0], ["Te", "4c", 0, 0.9361, 0.25], ["Te", "8f", 0, 0.3692, 0.564]], "relaxed_in": "r²SCAN+rVV10", "starting_structure": "a calculated one from the Alexandria database"}, "ground_state": {"method": "r²SCAN+rVV10", "program": "dft", "energy_above_hull_meV_per_atom": 0, "magnetic_order": "ferromagnetic", "kind_of_order_is_decided_in_this_method": false}, "notes_on_the_results": {"notes": ["Electrons, whose edge lies at the zone-boundary point k = (0.5, 0.5, 0): 1.86 mₑ along c, 6.62 along a and over 830 along b, with a harmonic mean of 4.35. Their density-of-states mass, that of one band with both spins which would hold as many carriers as all their valleys do, is 4.82 mₑ. At the edge's own wavevector, the next band of its spin lies 0.12 eV higher. Among the states within 0.1 eV of the edge, that vertical distance falls to about 0.02 eV. The other spin's edge lies about 1.08 eV higher.", "The gap of these bands, 0.44 eV, is well under HSE06's, 1.64, so a light band's mass is probably too light.", "The remaining notes are on the crystal's structure and ground state.", "The ground state's moments on plutonium are the spins alone, without the orbital moments that spin–orbit coupling brings. The real moments on plutonium, and their order, may be quite different, or they may vanish.", "The magnetic order is undecided, since the lowest states are too close to rank with confidence.", "The gap depends on the order: in r²SCAN+rVV10 and on the same k-points, another state, with opposed spins and no net moment, has a gap that is 0.07 eV wider.", "In r²SCAN+rVV10, a gap as narrow as this crystal's is often half the real one, or less."]}, "run_times": {"this_property": ["r²SCAN+rVV10 single point with band energies, 7 runs (12 atoms, 120 k-points, spin-polarised): from 86 s (bands at 1 k-point) to 5.2 min (bands at 320 k-points) on 16 vCPUs, summing to 24 min.", "BoltzTraP2, band interpolation and Boltzmann transport (12 atoms, 11 bands, 703 irreducible k-points): 19 s on 4 vCPUs (Intel Xeon).", "Together these used 6.4 vCPU-hours."]}}